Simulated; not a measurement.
{"formula": "CaGeSiO5", "space_group": "C2/c", "property": "point defect", "of": {"defect": "Si vacancy"}, "method": {"name": "HSE06 supercell at one k-point, with the atoms held where r²SCAN left them after a search in PBEsol, and corrected for its size", "program": "VASP 6.6.1, with our DFT code for the band gap and the permittivities, and pydefect 0.10.1 for the correction"}, "notes": ["Charges from +4 to −4 were calculated, in a supercell of 80 atoms whose images lie 9.6 Å apart. There, at one mean-value k-point, away from Γ, VASP relaxed 67 defect structures with PBEsol, and then, with r²SCAN, the best at each charge that the defect held. A relaxation stops, often at its first step in the second functional, once it is predicted to gain under 4 meV more in the first or 8 meV in the second, and that gain is counted. One that runs out of steps may have up to 50 meV left. The size correction (after Kumagai and Oba) uses a static permittivity of 9.5 to 11.9 by axis.", "Only the nearest neighbours are listed, so longer bonds may be left out.", "The remaining notes are on the crystal's structure and ground state.", "The gap in r²SCAN is typically 20 to 30% too narrow, by our tests."], "caution": "Some of these results are doubtful; see the notes after them.", "structure": {"cell": {"a": 6.483, "b": 8.606, "c": 6.767, "beta": 113.52}, "sites": [["Ca", "4e", 0, 0.3326, 0.25], ["Ge", "4a", 0, 0, 0], ["Si", "4e", 0, 0.6843, 0.25], ["O", "4e", 0, 0.0714, 0.25], ["O", "8f", 0.1014, 0.2063, 0.6121], ["O", "8f", 0.1887, 0.433, 0.9148]], "relaxed_in": "r²SCAN", "starting_structure": "a calculated one from the Open Quantum Materials Database"}, "values": {"host_band_gap_eV": 5.72, "stable_charges": [3, 2, 1, -2, -3, -4], "transition_levels": [{"charges": "+3/+2", "above_valence_band_eV": 0.11, "below_conduction_band_eV": 5.61}, {"charges": "+2/+1", "above_valence_band_eV": 1.93, "below_conduction_band_eV": 3.79}, {"charges": "+1/-2", "above_valence_band_eV": 2.41, "below_conduction_band_eV": 3.32}, {"charges": "-2/-3", "above_valence_band_eV": 3.33, "below_conduction_band_eV": 2.39}, {"charges": "-3/-4", "above_valence_band_eV": 3.35, "below_conduction_band_eV": 2.37}]}, "ground_state": {"method": "r²SCAN", "program": "our DFT code", "energy_above_hull_meV_per_atom": 0, "magnetic_order": "none"}, "notes_on_the_results": {"notes": ["VASP then ran HSE06 on nine of the defect's structures and on the perfect cell, with the atoms held. Those are the states that were stable in r²SCAN or might become so, and the hybrid hasn't tested any other charge. The valence-band top is the perfect cell's highest level, moved by r²SCAN's step from its k-point to the true top, and the gap of 5.7 eV is HSE06's by our DFT code.", "As the Fermi level rises through the gap, the defect's charge goes from +3 to +2, then +1, then −2, then −3, then −4. (+3/+2) lies 0.11 eV above the valence-band top and 5.61 eV below the conduction-band bottom. (+2/+1) lies 1.93 eV above the valence-band top and 3.79 eV below the conduction-band bottom. (+1/−2) lies 2.41 eV above the valence-band top and 3.32 eV below the conduction-band bottom. It takes more than one electron at once (negative U), and there the charge 0 lies 0.25 eV higher and −1 lies 0.18 eV higher. (−2/−3) lies 3.33 eV above the valence-band top and 2.39 eV below the conduction-band bottom. (−3/−4) lies 3.35 eV above the valence-band top and 2.37 eV below the conduction-band bottom.", "Counting from the valence-band top, the study from r²SCAN's energies, in the same gap, has (+3/+2) at 0.43 eV; (+2/+1) at 1.72 eV; (+1/0) at 2.33 eV; (0/−1) at 2.33 eV; (−1/−2) at 2.50 eV; (−2/−3) at 3.08 eV; (−3/−4) at 3.55 eV.", "At a charge of −4, its 4 nearest O (at first 1.64 Å away) move about 0.25 Å outwards. At a charge of −3, with one unpaired electron and 93% of the atoms' spin on two O, its 4 nearest O (at first 1.64 Å away) move by up to 0.3 Å outwards. At a charge of −2, its 4 nearest O (at first 1.64 Å away) move by up to 0.3 Å outwards and 0.3 Å inwards, and two O have formed a bond of 1.47 Å. At a charge of +1, with one unpaired electron and 75% of the atoms' spin on one O, one O atom nearby moves 1.6 Å, into the empty site, and then has 2 O at 1.44 Å. At a charge of +2, one O atom nearby moves 1.3 Å towards the site, and then has 2 O at 1.42 Å, while one other O atom moves 1.3 Å towards the site, and 4 atoms have between them formed 3 O–O bonds of 1.43 Å.", "At a charge of +3, HSE06 leaves a force of 1.7 eV/Å, net of any in the perfect cell, on an atom, so that state might gain up to some tenths of an eV by relaxing.", "At a charge of −2 or above, the vacancy's holes can bond the anions around it in many ways. So further starting structures brought those anions together, or moved one towards the empty site. The most promising new structures, if any, were also relaxed in r²SCAN, and count where it finds them clearly lower. A still lower one isn't ruled out. That near the valence-band top, and at so high a charge, (+3/+2) may not lie in the gap at all, given the error of the correction for the cell's size.", "In r²SCAN another spin lay about as low at a charge of 0. The hybrid wasn't run with that spin, so such a charge may be more stable than it seems here.", "The charge −3 is stable by only 0.01 eV, which is within this method's error, so it may not be stable at all. In the study in r²SCAN, the last hole at a charge of +3 is bound hardly more deeply, if at all, than one that traps itself in the perfect crystal, which gains 0.95 eV with its self-interaction avoided. So it may belong or pass to the host, and that charge may not be stable. HSE06 often makes so wide a gap too narrow, by a few tenths of an eV or, in the widest, by over 2 eV, so levels may lie further from one edge or both than is given, and one just inside the true gap may be missed."], "on_the_method": {"known_error": "This sort of defect wasn't checked systematically, but donors' levels deeper than 0.1 eV were 0.3 eV from measured ones on average, and anion vacancies' 0.5 eV."}}, "run_times": {"this_property": ["Our DFT code, r²SCAN single point (16 atoms, 63 k-points): 8 s on 4 vCPUs (AMD EPYC).", "Our DFT code, HSE06 single point with band energies (16 atoms, 30 k-points, bands at 1 k-point): 46 s on 16 vCPUs (AMD EPYC).", "Our DFT code, r²SCAN single point with band energies (16 atoms, 135 k-points, bands at 4 k-points): 15 s on 4 vCPUs (AMD EPYC).", "Our DFT code, r²SCAN DFPT Γ-point phonons, permittivity and Born charges with their ground state (16 atoms, 63 k-points, further k-points of its own for the field's response): 18 s on 16 vCPUs (AMD EPYC).", "pydefect, finite-size charge corrections, 72 runs: 2 to 3 s each on 4 vCPUs (AMD EPYC), summing to 2.9 min.", "Its runs, timed or not, include those on the perfect crystal, and the semilocal search for the defect's structures."]}}